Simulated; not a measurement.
{"step": "Al(CH3)3Br* + MoO2Br* → Al(CH3)2Br* + MoO2(CH3)Br*", "face": "Mo(321)", "about": "Part of a network of reactions for the thermal atomic layer deposition of Mo on itself. The slab was cut from the crystal at rev-vdW-DF2's lattice (a = 3.149 Å), and is 8.2 Å thick, with its lowest 45% of atoms held. It has narrow (110) terraces, between close-packed steps. In rev-vdW-DF2's tests of this slab with Cl, CO and an adatom, a finer k-mesh than the energies' moved an energy of adsorption by up to 0.02 eV (0.9%), a wider cell (where the site was the same) by 0.010 eV (0.5%), and more held layers by 0.007 eV (0.4%), where the percentages are of those energies' mean size.", "method": "Plane-wave PAW DFT in our DFT code. rev-vdW-DF2 made the structures and vibrations, from starts that learned potentials proposed, and r²SCAN+rVV10, optB88-vdW and RPBE are single points on those structures. optB88-vdW is close kin to rev-vdW-DF2, so their agreement shows little, and RPBE has no dispersion, so it binds large fragments too weakly. A star marks what is adsorbed. Each fragment is alone in its cell on a clean face, where a film that grows is crowded and rough. Energies are electronic, with no zero-point energy unless they say so. The slab is Mo66, with its lowest 30 atoms held, in a cell of 1.11 nm² by 25 Å, with a dipole correction. Its k-mesh is 2×2 shifted for structures and 3×3 for energies, which are extrapolated from a Gaussian smearing of 0.2 eV. Each energy had a search for lower electronic states. rev-vdW-DF2's also tested for a magnet, and the other methods have spin only where it found one. Wavenumbers are with the slab held still, so by the reduced mass the stretch of a bond to one of its atoms is too low, by up to about half where that atom is much the lighter. Reactants and products are each at their lowest found, and apart, from runs that aren't among those timed here. Atoms count as bonded within 1.22 times the sum of their covalent radii plus 0.1 Å, and hollows of different stacking aren't told apart.", "search": "The learned potential PET-MAD began 36 scans and 80 guesses with the bonds half made, and refined the lowest, which it also tried at 24 other places. Another learned potential climbed from 32 copies of the lowest tops. A second search began from a low pose of Al(CH3)3Br* that DFT had relaxed. DFT tried 3 of the lowest paths, and a lower one may exist. Moves between sites and conformers are taken to be faster than the step. One calculator jumped between all these structures, which is the likely cause of any warning on its trajectory's energy.", "known_errors": ["Against 15 barriers of small molecules on Ru, Rh, Ir and NiAl, derived from measurements (three are those of functionals that match molecular beams, one of them RPBE), the mean absolute error was 0.41 eV (46% of the mean size) in rev-vdW-DF2, 0.50 (55%) in r²SCAN+rVV10, 0.35 (39%) in optB88-vdW and 0.16 (18%) in RPBE. On average rev-vdW-DF2 put the 7 from the gas 0.56 eV (77%) too low, the 5 splittings on the surface 0.29 eV (31%) too low and the 3 recombinations 0.28 eV (22%) too high. In rev-vdW-DF2, 29 differences between them of over 0.2 eV (0.87 on average) were 58% off, and 86% had the right sign. So rev-vdW-DF2 missed our pass mark (0.2 eV and 25%, with differences under 50% off and 85% right in sign). RPBE met it. Trends between faces are barely tested. No measured case had a halogen, a precursor or a large ligand, or was on Mo or a silicide.", "In all 26 whole reactions that were checked against tabulated enthalpies (of metal halides, carbonyls and RuO₄), all four methods put the way from the gaseous precursor to the film too far uphill, by a mean 1.6 to 1.9 eV a molecule (47% to 57% of the mean size). Their spread doesn't show this error, and how it's shared among the steps is unknown.", "A random 162 steps were searched again on PET-MAD alone, about three times as hard and from another seed. In rev-vdW-DF2 its top was over 0.1 eV lower (about 14% of a typical barrier) in 24, and that much higher in 11. Only 10 of the lower ones were converged saddles that lead to the products, and those were at most 0.5 eV lower.", "As a test of the program alone, VASP made r²SCAN+rVV10 single points on the same structures for 1099 steps of smaller fragments without spin. Its barriers differed from our DFT code's by a mean 0.004 eV (0.6% of their mean size), and by at most 0.03."], "outcome": "On the lowest proposed path DFT couldn't converge this step's saddle, so the barrier is only an estimate, which may be too high or too low. The top is no stationary point: DFT relaxed it with its reacting coordinates held where PET-MAD's path was highest, and with springs on any other bond within the adsorbate that was about to part. ", "reaction_energy_eV": {"rev-vdW-DF2": -0.85, "r²SCAN+rVV10": -1.0, "optB88-vdW": -0.62, "RPBE": -0.39, "range": "0.61 eV, 85% of their mean size (0.38 eV without RPBE)", "signs": "agree"}, "in_rev-vdW-DF2": {"apart": {"Al(CH3)3Br*": "Br to 2 Mo; C to 1 Mo", "MoO2Br*": "Mo to 6 Mo; Br to 1 Mo; O to 3 Mo; O to 2 Mo", "Al(CH3)2Br*": "Al to 5 Mo; Br to 2 Mo; C to 1 Mo", "MoO2(CH3)Br*": "Mo to 6 Mo; Br to 1 Mo; C to 1 Mo; H to 1 Mo; O to 3 Mo; O to 2 Mo"}, "at_the_top": {"bonds_to_the_slab_Å": {"Br2–Mo(s)": [2.62, 2.91], "C11–Mo(s)": [2.5], "H13–Mo(s)": [2.12], "Mo15–Mo(s)": [2.57, 2.8, 2.9, 2.92, 3.07, 3.34], "Br16–Mo(s)": [2.68], "O17–Mo(s)": [2.01, 2.14], "O18–Mo(s)": [2.0]}, "own_bonds_Å": {"Al1–Br2": 2.77, "Al1–C3": 1.96, "Al1–C7": 1.99, "Al1–C11": 2.09, "Mo15–Br16": 2.65, "Mo15–O17": 1.99, "Mo15–O18": 1.84}, "bader_charge_e": -2.11, "bader_charges_e": {"Al1": 2.24, "Br2": -0.63, "C3": -0.72, "C7": -0.72, "C11": -0.73, "Mo15": 1.08, "Br16": -0.51, "O17": -1.11, "O18": -0.97}, "work_function_eV": {"clean": 4.45, "with_it": 4.41}, "d_band_centre_of_the_bonded_atoms_when_clean_eV": -0.18, "largest_move_of_a_slab_atom_Å": 0.19, "wavenumbers_cm-1": "34 44 53 59 72 85 90 100 103 107 118 120 133 151 156 160 175 185 204 224 235 281 381 407 429 449 510 536 566 609 629 654 672 689 772 888 957 1043 1182 1332 1342 1374 1400 1405 1413 2667 2696 2782 2880 2926 2996 2996 3016 3030", "structure_Å": "Al1 0.00 0.00 3.11; Br2 -2.66 0.21 2.36; C3 -0.23 0.12 5.05; H4 0.76 0.12 5.54; H5 -0.75 1.04 5.35; H6 -0.79 -0.73 5.47; C7 0.58 1.59 2.06; H8 -0.16 1.63 1.22; H9 0.54 2.54 2.62; H10 1.62 1.43 1.70; C11 0.59 -1.84 2.31; H12 1.28 -2.44 2.92; H13 1.08 -1.54 1.35; H14 -0.38 -2.40 2.24; Mo15 4.43 -3.65 0.98; Br16 3.87 -1.23 1.88; O17 3.00 -4.92 1.51; O18 6.23 -3.52 1.34; Mo(s) -4.20 1.11 0.07; Mo(s) -2.22 -0.81 -0.01; Mo(s) -0.16 -2.70 0.08; Mo(s) 3.72 -3.67 -1.49; Mo(s) 5.72 -5.56 -1.44; Mo(s) 4.64 -1.26 -0.68; Mo(s) 6.72 -3.18 -0.57; Mo(s) 3.75 -6.32 0.08; Mo(s) 1.62 -4.53 0.10"}}, "notes": ["Past the top further bonds part, to give MoO2(CH3)Br* + Al(CH3)* + CH3* + Br*, so the path doesn't end at the equation's products, and any backward rate follows only from detailed balance."], "doubts": ["Some of these results are doubtful; see the notes after them."], "notes_on_the_results": {"doubts": ["The top had the program's warning on its electronic state: density in vacuum."]}, "run_times": ["a search for a fragment's poses with the learned potential PET-MAD (80 atoms): 596 s on 16 vCPUs (AMD EPYC).", "a search for a step's saddles with the learned potential PET-MAD, 2 runs (84 atoms): 2,729 to 4,589 s each on 16 vCPUs (AMD EPYC, Intel Xeon).", "rev-vdW-DF2 search for a saddle and its ends in our DFT code, with the learned potential PET-MAD choosing the steps, 2 runs (84 atoms): 1,094 to 3,998 s each on 16 vCPUs (AMD EPYC, Intel Xeon).", "rev-vdW-DF2 relaxation of a slab in our DFT code (66 atoms): 29 s on 16 vCPUs (AMD EPYC).", "rev-vdW-DF2 single point on a slab in our DFT code, with a search for lower electronic states, 3 runs (66 to 84 atoms): 16 to 389 s each on 16 vCPUs (AMD EPYC).", "r²SCAN+rVV10 single point on a slab in our DFT code, with a search for lower electronic states, 2 runs (66 to 84 atoms): 117 to 494 s each on 16 vCPUs (AMD EPYC, Intel Xeon).", "optB88-vdW single point on a slab in our DFT code, with a search for lower electronic states, 2 runs (66 to 84 atoms): 36 to 91 s each on 16 vCPUs (AMD EPYC, Intel Xeon).", "RPBE single point on a slab in our DFT code, with a search for lower electronic states, 2 runs (66 to 84 atoms): 34 to 56 s each on 16 vCPUs (AMD EPYC).", "searches for saddles and their ends with a learned potential, and not DFT (84 atoms): 66 s on one shared H100.", "rev-vdW-DF2 force constants of an adsorbate by finite differences in our DFT code, 3 runs (84 atoms): 575 to 897 s each on 16 vCPUs (AMD EPYC, Intel Xeon)."]}